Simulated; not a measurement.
{"formula": "Ni3B7O13Cl", "space_group": "F-43c", "property": "electronic permittivity and Born charges", "method": {"name": "HSE06 perturbation theory, with the ions held, on the structure from r²SCAN+U (U = 2.4 eV on Ni), in its magnetic order and averaged over that order's domains", "program": "dft", "known_error": "In our tests of HSE06 on 15 magnetic insulators, beside four in which it gave no value or didn't finish, the electronic permittivity was typically 6% from the measured one, and no crystal's mean error was much over 10%, except in two compounds of Eu, whose values were 20 and 51% too high."}, "notes": ["The indices and the reflectance, at normal incidence, hold well below the gap and above the vibrations, and the polarisability is by Clausius and Mossotti's relation.", "Tensors have x along a and y in the plane of a and b, and a Born tensor is that of the atom at its site's listed position, with a row for each direction of the field. An element's sites are numbered in the structure's order.", "The remaining notes are on the crystal's structure and ground state.", "In our tests on oxides of divalent Mn or Ni, the gap in r²SCAN with a U was mostly too narrow, by up to 1.8 eV.", "r²SCAN+U can choose the wrong magnetic order, or give one to a crystal that really has none."], "caution": "Some of these results are doubtful; see the notes after them.", "structure": {"cell": {"a": 11.988}, "sites": [["Ni", "24c", 0, 0.25, 0.25], ["B", "24d", 0.25, 0, 0], ["B", "32e", 0.0805, 0.0805, 0.0805], ["O", "8a", 0, 0, 0], ["O", "96h", 0.0182, 0.0984, 0.1803], ["Cl", "8b", 0.25, 0.25, 0.25]], "relaxed_in": "r²SCAN+U (U = 2.4 eV on Ni)", "starting_structure": "a calculated one from the Materials Cloud three-dimensional crystals database, as copied in the data set Massive Atomic Diversity"}, "values": {"electronic_permittivity": 3.23, "refractive_index": 1.8, "principal_refractive_indices": [1.798, 1.798, 1.798], "birefringence": 0.0, "reflectance_below_the_gap": 0.081, "electronic_polarisability_Å3_per_formula_unit": 21.9, "electronic_permittivity_tensor": [[3.23, 0, 0], [0, 3.23, 0], [0, 0, 3.23]], "born_charges_e": [{"site": "Ni", "mean": 2.29, "tensor": [[2.25, 0, 0], [0, 2.3, 0], [0, 0, 2.3]]}, {"site": "B1", "mean": 2.45, "tensor": [[2.54, 0, 0], [0, 2.41, 0.12], [0, -0.12, 2.41]]}, {"site": "B2", "mean": 2.53, "tensor": [[2.53, 0.05, 0.08], [0.08, 2.53, 0.05], [0.05, 0.08, 2.53]]}, {"site": "O1", "mean": -2.09}, {"site": "O2", "mean": -1.74, "tensor": [[-1.26, -0.12, 0.41], [-0.03, -1.93, 0.04], [0.49, 0.11, -2.01]]}, {"site": "Cl", "mean": -1.4}]}, "ground_state": {"method": "r²SCAN+U", "program": "dft", "energy_above_hull_meV_per_atom": 13, "magnetic_order": "antiferromagnetic"}, "notes_on_the_results": {"notes": ["The structure's stability wasn't tested in HSE06. In r²SCAN+U a vibration at Γ is imaginary, at 109i cm⁻¹.", "The remaining notes are on the crystal's structure and ground state.", "The crystal lies 13 meV per atom above another structure of this formula, in space group Pca2_1."]}, "run_times": {"this_property": ["HSE06 single point (48 atoms, 2×2×2 k-mesh, spin-polarised): 4.2 min on 16 vCPUs (AMD EPYC).", "HSE06 DFPT permittivity and Born charges with their ground state (48 atoms, 2×2×2 k-mesh, further k-points of its own for the field's response, spin-polarised): 5.2 min on 32 vCPUs (AMD EPYC).", "Together these used 3.9 vCPU-hours."]}}